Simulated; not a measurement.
{"material": "Ni₃Sn₂ with Au on 5 of 12 Ni sites and Zn on 4 of 8 Sn sites", "family": "alloyed compounds of solder joints and wire bonds", "design": {"compound": "Ni3Sn2", "pad_additive": "Au", "pad_percent": 40, "solder_additive": "Zn", "solder_percent": 50}, "formula": "Ni7Au5Sn4Zn4", "started_from": "a structure of the plain compound from a list of calculated crystals, which a learned potential may have relaxed", "space_group_of_that_start": "Pnma", "method": "r²SCAN, at 0 K, with the cell and atoms relaxed and without spin–orbit coupling", "check_against_measurements": {"summary": "For plain compounds the change of volume passed its check against diffraction, where differences between two missed by 1.6 percentage points (root mean square, 106 crystals), or 2.1 for those of Fe and Co (19). So did an additive's effect on it in alloys without Fe or Co, missing by 0.8 in 10 series. The heat was compared with calorimetry on 52 crystals, and on 11 additions, whose effects it missed by 3.7 kJ for each mole of atoms, against a bar of 2.5, and the energy above rivals is unchecked.", "properties": {"change of volume": {"bar": "missed, with an error in an additive's effect of 1.01 percentage points in alloys with Fe or Co, the only ones that missed, against a bar of 1 and 1.7 for predicting no change", "least_change_taken_as_resolved": "2.2 percentage points"}, "heat of reaction": {"bar": "missed, with an error in a change of 11 kJ for each mole of atoms, against a bar of 8 and 27 for predicting no change", "least_change_taken_as_resolved": "11.1 kJ/mol of atoms"}}}, "warnings": "The compound is in the lowest of the ordered structures that were tried, which isn't always the one that is known, and it may form only when hot or under pressure. Most measured compounds of Cu, Ni, Fe and Co give out more heat than is calculated, so a positive heat needn't mean that one doesn't form. The rivals are the elements and a list of binary compounds, calculated in the same way, with no solid solutions or ternary compounds. Phonons aren't tested.", "volume_change_on_forming_from_the_solid_elements_percent": -3.69, "heat_of_formation_kJ_per_mole_of_atoms": -16.69, "energy_above_its_rivals_kJ_per_mole_of_atoms": 5.74, "rivals_lowest_mixture_by_shares_of_the_atoms": {"Au3Zn": 0.2, "AuZn": 0.2, "Ni3Sn2": 0.5, "NiZn": 0.1}, "largest_move_of_an_atom_on_relaxing_angstrom": 0.36, "largest_strain_of_the_cells_shape_percent": 0.9, "passes_the_test_of_stability": false, "test_of_stability": "On relaxing, no atom moves by over 0.6 Å and the cell's shape strains by at most 12%. The crystal also lies at most 5 kJ for each mole of atoms above its rivals, or, if the compound without additives already lies above its own rivals, at most 5 kJ more than that.", "volume_cubic_angstrom_per_atom": 15.857, "density_g_per_cm3": 11.164, "structure_before_relaxing": {"cell_angstrom": [[5.2785, 0.0, 0.0], [0.0, 7.2537, 0.0], [0.0, 0.0, 8.2955]], "symbols": ["Ni", "Ni", "Au", "Au", "Au", "Ni", "Au", "Ni", "Au", "Ni", "Ni", "Ni", "Zn", "Sn", "Sn", "Sn", "Zn", "Sn", "Zn", "Zn"], "fractional_positions": [[0.25, 0.59195, 0.12693], [0.75, 0.40805, 0.87307], [0.0042, 0.26385, 0.12473], [0.5042, 0.73615, 0.87527], [0.9958, 0.23615, 0.62473], [0.5042, 0.23615, 0.62473], [0.9958, 0.73615, 0.87527], [0.4958, 0.26385, 0.12473], [0.0042, 0.76385, 0.37527], [0.25, 0.09195, 0.37307], [0.4958, 0.76385, 0.37527], [0.75, 0.90805, 0.62693], [0.25, 0.93929, 0.09657], [0.25, 0.40361, 0.8592], [0.75, 0.59639, 0.1408], [0.75, 0.09639, 0.3592], [0.25, 0.90361, 0.6408], [0.25, 0.43929, 0.40343], [0.75, 0.06071, 0.90343], [0.75, 0.56071, 0.59657]]}, "structure_after_relaxing": {"cell_angstrom": [[5.3146, 0.0031, -0.0097], [0.0042, 7.2108, -0.0375], [-0.0155, -0.0428, 8.2755]], "symbols": ["Ni", "Ni", "Au", "Au", "Au", "Ni", "Au", "Ni", "Au", "Ni", "Ni", "Ni", "Zn", "Sn", "Sn", "Sn", "Zn", "Sn", "Zn", "Zn"], "fractional_positions": [[0.24053, 0.59659, 0.1264], [0.7604, 0.405, 0.87032], [-0.00144, 0.22818, 0.11435], [0.49702, 0.7525, 0.86817], [0.99207, 0.2448, 0.62171], [0.5028, 0.23962, 0.6241], [0.9987, 0.76793, 0.87205], [0.49739, 0.25882, 0.12566], [0.00813, 0.74885, 0.39291], [0.24028, 0.09095, 0.37419], [0.5003, 0.76255, 0.38006], [0.74267, 0.90811, 0.62531], [0.29852, 0.93181, 0.11923], [0.27424, 0.38841, 0.86823], [0.73619, 0.58761, 0.14227], [0.72236, 0.0847, 0.36043], [0.2656, 0.92142, 0.63027], [0.3162, 0.4342, 0.39494], [0.69713, 0.08075, 0.88161], [0.71094, 0.56712, 0.60783]]}, "additives_sites": "One ordered arrangement, the lowest that the learned potential PET-MAD found on relaxing candidates. It also gave the starting volume.", "run_times": ["search of arrangements with the learned potential PET-MAD (20 atoms): 120 s on 16 vCPUs (AMD EPYC).", "r²SCAN relaxation of the cell, 2 runs (20 atoms): 1,717 to 2,604 s each on 16 vCPUs (Intel Xeon).", "r²SCAN bands in the DFT code (20 atoms): 186 s on 16 vCPUs (AMD EPYC)."]}